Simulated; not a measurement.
{"formula": "Ba3AuBi3", "space_group": "Imm2", "property": "Bader charges", "method": {"name": "r²SCAN+rVV10, with Bader's analysis of the density", "program": "our DFT code", "known_error": "In our tests on over 100 crystals, our DFT code's and VASP's mean charges of an element differed by 0.01 e in the median, and by about 0.3 e at most, in perchlorates, where our DFT code's match a calculation with all the electrons."}, "notes": ["Sites are numbered by element in the order of the structure's list, and are given only where an element's atoms differ by 0.05 e or more.", "A Bader charge is not an oxidation state: in a salt it's usually smaller, and in an alloy it also counts how the atoms share the space.", "Our own script averages the atoms' charges, and gives any maximum of the density on a bond between two like atoms of a non-metal or metalloid to those atoms.", "Electrons between the atoms, as in an electride, count as an atom's unless the density has a maximum there.", "The values leave out spin–orbit coupling."], "structure": {"cell": {"a": 4.981, "b": 5.03, "c": 21.234}, "sites": [["Ba", "2a", 0, 0, 0], ["Ba", "2a", 0, 0, 0.3581], ["Ba", "2b", 0, 0.5, 0.1732], ["Au", "2b", 0, 0.5, 0.6088], ["Bi", "2a", 0, 0, 0.5336], ["Bi", "2a", 0, 0, 0.8342], ["Bi", "2b", 0, 0.5, 0.7391]], "relaxed_in": "r²SCAN+rVV10", "starting_structure": "a calculated one from the Alexandria database"}, "values": {"mean_charges_e": {"Ba": 1.26, "Au": -0.95, "Bi": -0.95}, "charges_of_unlike_sites_e": {"Ba1": 1.24, "Ba2": 1.21, "Ba3": 1.35, "Bi1": -1.07, "Bi2": -1.21, "Bi3": -0.56}, "mean_basin_volumes_Å3": {"Ba": 31.1, "Au": 33.8, "Bi": 46.2}}, "ground_state": {"method": "r²SCAN+rVV10", "program": "our DFT code", "energy_above_hull_meV_per_atom": 114, "magnetic_order": "none"}, "notes_on_the_results": {"notes": ["The remaining notes are on the crystal's structure and ground state.", "Spin–orbit coupling takes the ground state's density of states at the Fermi level from 0.13 to 0.32 per eV per atom."]}, "run_times": {"this_property": ["Our DFT code, r²SCAN+rVV10 single point with Bader charges (7 atoms, 392 k-points): 22 s on 16 vCPUs (Intel Xeon)."]}}